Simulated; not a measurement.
{"formula": "Au4Be3", "space_group": "I4/mmm", "property": "Mössbauer parameters", "of": {"nucleus": "197Au"}, "method": {"name": "r²SCAN", "program": "dft", "known_error": "Those of linear gold(I) were 11 to 38% too small, and those of square-planar gold(III) up to 1.9 mm/s off, most of all where the measured one is near zero."}, "notes": ["Spin–orbit coupling is left out, which can move the gradients at and beside Au. In our tests it moved some heavy elements' by next to nothing, and Bi's in Bi₂Se₃ by over half.", "The line was fitted to shifts from −1.47 to +2.45 mm/s, so one outside that range may be further off."], "caution": "Some of these results are doubtful; see the notes after them.", "structure": {"cell": {"a": 2.96, "c": 21.587}, "sites": [["Au", "4e", 0, 0, 0.1666], ["Au", "4e", 0, 0, 0.4345], ["Be", "2a", 0, 0, 0], ["Be", "4e", 0, 0, 0.2782]], "relaxed_in": "r²SCAN", "starting_structure": "a calculated one from the Alexandria database"}, "values": {"sites": {"Au1": {"isomer_shift_mm_per_s": null, "quadrupole_splitting_mm_per_s": -0.47, "Vzz_1e21_V_per_m2": -4.45, "asymmetry": 0, "Vzz_axis": "along c (towards a neighbouring Be)"}, "Au2": {"isomer_shift_mm_per_s": null, "quadrupole_splitting_mm_per_s": -0.4, "Vzz_1e21_V_per_m2": -3.72, "asymmetry": 0, "Vzz_axis": "along c (towards a neighbouring Au)"}}}, "ground_state": {"method": "r²SCAN", "program": "dft", "energy_above_hull_meV_per_atom": 6, "magnetic_order": "none"}, "notes_on_the_results": {"notes": ["The parameters are for atoms at rest. Velocities are for the γ ray of 77.3 keV. The splitting has the sign of eQVzz, for the ground level's tabulated quadrupole moment Q of +547 mb (Stone, IAEA, INDC(NDS)-0833, 2021). A site's number counts its element's sites in the structure's order.", "At Au1 the isomer shift comes out as +2.50 mm/s.", "At Au2 the isomer shift comes out as +1.36 mm/s.", "At Au2, a coarser mesh of k-points changes the quadrupole splitting by 0.04 mm/s.", "By Löwdin's projections in the DFT code, Au1's d orbitals hold 9.55 electrons, and dxy + dx²−y² − (dxz + dyz)/2 − dz² is +0.03, with z along the axis of Vzz; Au2's d orbitals hold 9.62 electrons, and dxy + dx²−y² − (dxz + dyz)/2 − dz² is 0.00, with z along the axis of Vzz. These counts move charge from anions to cations, so they compare only between sites with like neighbours, and to about 0.03 electron. A positive imbalance makes Vzz more positive, but uneven p orbitals, which aren't counted, often outweigh it.", "The isomer shift is against a source in Pt, from the density at the nucleus by a straight line that is fitted to the measured shifts of 12 sites. It misses those by nearly a fifth of their range, so the shift isn't given as a value."]}, "run_times": {"this_property": ["r²SCAN single point with electric field gradients (7 atoms, 4,608 k-points): 89 s on 4 vCPUs (Intel Xeon).", "r²SCAN single point with electric field gradients on a coarser k-mesh as a check (7 atoms, 2,048 k-points): 18 s on 4 vCPUs (Intel Xeon).", "r²SCAN single point (7 atoms, 1,152 k-points): 11 s on 4 vCPUs (Intel Xeon).", "Together these used 7.9 vCPU-minutes."]}}